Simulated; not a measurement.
{"formula": "Sn(SH)I", "space_group": "C2/m", "property": "Mössbauer parameters", "of": {"nucleus": "119Sn"}, "method": {"name": "r²SCAN+rVV10", "program": "dft", "known_error": "In our tests its isomer shifts missed 27 measured ones by 0.12 mm/s on average, and its splittings were typically a quarter off, and too large for tin(II)."}, "notes": ["The parameters are for atoms at rest. Velocities are for the γ ray of 23.87 keV. The splitting has the sign of eQVzz, for the excited level's tabulated quadrupole moment Q of −132 mb (Stone, IAEA, INDC(NDS)-0833, 2021).", "The isomer shift is against CaSnO₃ or SnO₂, from the density at the nucleus by a straight line that is fitted to the measured shifts of 27 sites. How well it ranks similar crystals hasn't been tested.", "Spin–orbit coupling is left out, which can move the gradients at and beside Sn and I. In our tests it moved some heavy elements' by next to nothing, and Bi's in Bi₂Se₃ by over half.", "The remaining notes are on the crystal's structure and ground state.", "The gap in r²SCAN+rVV10 is typically 20 to 30% too narrow, by our tests."], "structure": {"cell": {"a": 12.116, "b": 4.294, "c": 8.982, "beta": 119.62}, "sites": [["Sn", "4i", 0.1964, 0, 0.2091], ["H", "4i", 0.0872, 0, 0.6175], ["S", "4i", 0.1824, 0, 0.5807], ["I", "4i", 0.4176, 0, 0.1458]], "relaxed_in": "r²SCAN+rVV10", "starting_structure": "a calculated one, made by putting other elements into a structure from the Materials Project or the Crystallography Open Database and relaxing it with the learned potential PET-OMat"}, "values": {"sites": {"Sn": {"isomer_shift_mm_per_s": 3.77, "quadrupole_splitting_mm_per_s": -0.79, "Vzz_1e21_V_per_m2": 8.95, "asymmetry": 0.63, "Vzz_axis": "at 70° to its shortest bond (to S)"}}}, "ground_state": {"method": "r²SCAN+rVV10", "program": "dft", "energy_above_hull_meV_per_atom": 33, "magnetic_order": "none"}, "notes_on_the_results": {"notes": ["By Löwdin's projections, Sn's valence shell holds 1.92 s and 1.65 p electrons, of which the p orbital along the axis of Vzz holds 0.50 electrons, and the two across it 0.58 each on average. These counts move charge from anions to cations, so they compare only between sites with like neighbours, and to about 0.03 electron. In our tests an imbalance of under 0.2 electron followed the gradient poorly. In a few test crystals an s electron was worth about +3.6 mm/s of shift, and a p electron −0.4."]}, "run_times": {"this_property": ["r²SCAN+rVV10 single point with electric field gradients (8 atoms, 200 k-points): 32 s on 4 vCPUs (Intel Xeon).", "r²SCAN+rVV10 single point (8 atoms, 200 k-points): 42 s on 4 vCPUs (Intel Xeon).", "Together these used 4.9 vCPU-minutes."]}}